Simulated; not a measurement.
{"formula": "U3Si2C2", "space_group": "I4/mmm", "property": "surface energy and work function", "of": {"face": "(0 0 1)", "terminations": ["U, with Si at 1.62 Å, U at 3.23 Å and C at 3.51 Å beneath it as cut", "Si, with U at 1.61 Å and C at 1.89 Å beneath it as cut"]}, "method": {"name": "r²SCAN on a slab", "program": "dft", "known_error": "In our r²SCAN tests on four faces of Fe and Ni, work functions were 0.25 to 1.0 eV too low, and Fe's mean surface energy matched measurement; other magnets' are untested."}, "notes": ["The slab was started in the crystal's magnetic order, and no other was tried at the face.", "Its f electrons can settle in other orbitals than the crystal's, which isn't checked directly. In our tests that moved a metal's surface energy by about 0.1 J/m², and made an oxide's far too high.", "The surface stress is rough: in our test on one face of a metal, it went from 0.8 to 1.9 N/m with the mesh and the thickness.", "The moments are sizes, for each element's outermost atoms, however deep those lie. Each is within a sphere whose radius is about 0.4 of its atom's shortest bond, so a change in that bond at the face changes the value by that alone.", "The cut breaks 30.3 U–Si (3.04 Å) and 7.6 U–U (3.23 Å) bonds per nm², for the two new faces together.", "The slab's two sides differ, so its energy and stress are their means, and any pair of numbers is in the order of the terminations.", "The slab is bare and stoichiometric. A learned potential (PET-OMat) chose its cut and starting positions, from which r²SCAN relaxed it, with its middle held. A reconstruction may have been missed, and no other thickness was tried.", "The values leave out spin–orbit coupling.", "The remaining notes are on the crystal's structure and ground state.", "A partly filled 5f shell has several states in r²SCAN, and a calculation can end in one that is up to 0.1 eV per atom above the lowest, with another gap and another ranking of the magnetic orders. In our tests, r²SCAN's volumes for metals with moments on uranium ran from 4% too small to 7% too large. In our tests against measurement, r²SCAN bound uranium's carbides too weakly, by 0.05 to 0.3 eV per atom, and most where they have least carbon.", "DFT can miss strong correlation in the 5f bands of uranium, so the real states at the Fermi level may be quite different.", "r²SCAN can give a metal moments that are too large, or that the real one lacks, and can choose the wrong order."], "caution": "Some of these results are doubtful; see the notes after them.", "structure": {"cell": {"a": 3.637, "c": 18.007}, "sites": [["U", "2a", 0, 0, 0], ["U", "4e", 0, 0, 0.1793], ["Si", "4e", 0, 0, 0.41], ["C", "4e", 0, 0, 0.3049]], "relaxed_in": "r²SCAN", "starting_structure": "a calculated one from the Materials Project", "slab": {"atoms": 28, "thickness_A": 18.0, "surface_cell": {"a": 3.57, "b": 7.41, "gamma": 90.0}}}, "values": {"mean_surface_energy_J_per_m2": 1.83, "work_function_eV": [3.3, 4.95], "mean_tensile_surface_stress_averaged_over_directions_N_per_m": 1.4, "outer_atoms_move_out_from_slab_middle_A": [{"U": -0.3}, {"Si": -0.04}], "moment_within_spheres_of_topmost_atoms_μB": [{"U": 2.48}, {"U": 1.36}], "their_moment_within_spheres_in_the_crystal_μB": [{"U": 2.16}, {"U": 1.49}]}, "ground_state": {"method": "r²SCAN", "program": "dft", "energy_above_hull_meV_per_atom": 0, "magnetic_order": "ferrimagnetic"}, "notes_on_the_results": {"notes": ["Those differ slightly, which adds to the error of any difference between the runs, and can by itself fail a check.", "Another cut of this face gives 1.68 J/m².", "The remaining notes are on the crystal's structure and ground state.", "The ground state's moments on uranium are the spins alone, without the orbital moments that spin–orbit coupling brings. The real moments on uranium, and their order, may be quite different, and in many such metals they vanish.", "A distortion to a lower symmetry strains the crystal by up to 2.0%, which is averaged out in the structure that is given.", "Spin–orbit coupling takes the ground state's density of states at the Fermi level from 0.55 to 0.71 per eV per atom. So large a change may come from a sharp peak, and is then unreliable."]}, "run_times": {"this_property": ["The learned potential PET-OMat, first guess at the structure, which DFT may not use (14 atoms): 14 s on 4 vCPUs (Intel Xeon).", "The learned potential PET-OMat, screening and relaxations of candidate slabs, 4 runs: from 62 s (at most 96 atoms, 1 face) to 3.0 min (at most 96 atoms, 10 faces) on 16 vCPUs (AMD EPYC), summing to 7.7 min.", "r²SCAN relaxation in a fixed cell, 5 runs (spin-polarised, cell with vacuum): from 2.2 min (28 atoms, 55 k-points, 7 steps) to 13 min (56 atoms, 16 k-points, 11 steps) on 16 vCPUs (AMD EPYC), summing to 36 min.", "r²SCAN single point, 9 runs (spin-polarised): from 2.2 min (28 atoms, 128 k-points, cell with vacuum) to 7.2 min (28 atoms, 96 k-points, cell with vacuum) on 16 vCPUs (AMD EPYC), summing to 33 min.", "r²SCAN single point, with its SCF unconverged (56 atoms, 48 k-points, spin-polarised, cell with vacuum): 33 min on 16 vCPUs (AMD EPYC).", "r²SCAN single point (56 atoms, 48 k-points, spin-polarised, cell with vacuum): 1.7 h on 32 vCPUs (Intel Xeon).", "Together these used 85 vCPU-hours.", "These runs were for 5 cuts of its faces together."]}}